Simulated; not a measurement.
{"formula": "AgCu2ThCl8", "space_group": "P-1", "property": "magnetic ground state among collinear orders", "method": {"name": "r²SCAN+rVV10", "program": "dft", "known_error": "On insulators without a U in our tests, it told rightly whether a magnet has a net moment or is an antiferromagnet in 124 of 135, missed measured ordered moments by 0.4 μB on average, and gave an order to 9 of 22 that really have none. Its competing phases and elements may have used any of our builds. Put on one zero, their energies agreed within 0.13 meV per atom in nine of ten, but about one magnetic run in fifty ended in another state."}, "notes": ["The moments are spins alone, and a site's is that within a sphere whose radius is about 0.4 of its atom's shortest bond.", "A label such as Cl4 counts that element's sites, in the structure's order.", "The values with spin–orbit coupling rest on a further run, with no atom moved and the spins started along c. All the others leave it out.", "r²SCAN binds monovalent Cu in halides too weakly against divalent Cu and the metal, by 0.3 to 0.5 eV for each Cu atom in our tests against measurement. So it makes the real CuCl, CuBr and CuI unstable, and halides with less Cu too stable.", "Without a U, the gap in r²SCAN+rVV10 of a compound with moments on an open d shell can be several times too narrow."], "caution": "Some of these results are doubtful; see the notes after them.", "values": {"magnetic_order": "antiferromagnetic", "kind_of_order_is_decided_in_this_method": true, "net_moment_μB_per_formula_unit": 0.0, "site_moments_μB": {"Cu": [0.33, -0.33], "Cl4": [0.08, -0.08]}, "with_spin_orbit": {"sizes_of_spin_moments_μB": {"Cu": 0.33}}, "without_it_on_the_same_k_points": {"sizes_of_spin_moments_μB": {"Cu": 0.33}}, "list_of_orders": [{"order": "the ground state's order (spins opposed in none of the Cu–Cu pairs at 2.95 Å, all at 5.52 Å, all at 5.98 Å, none at 6.17 Å and all at 6.21 Å)", "energy_meV_per_magnetic_atom": -1.2}, {"order": "spins opposed in none of the Cu–Cu pairs at 2.95 Å, none at 5.52 Å, none at 5.98 Å, all at 6.17 Å and none at 6.21 Å", "energy_meV_per_magnetic_atom": -1.1}, {"order": "spins opposed in none of the Cu–Cu pairs at 2.95 Å, all at 5.52 Å, none at 5.98 Å, none at 6.17 Å and all at 6.21 Å", "energy_meV_per_magnetic_atom": -1.1}, {"order": "spins opposed in none of the Cu–Cu pairs at 2.95 Å, none at 5.52 Å, all at 5.98 Å, all at 6.17 Å and none at 6.21 Å", "energy_meV_per_magnetic_atom": -1.0}, {"order": "parallel spins", "energy_meV_per_magnetic_atom": 0}, {"order": "spins opposed in all of the Cu–Cu pairs at 2.95 Å, all at 5.52 Å, none at 5.98 Å, none at 6.17 Å and none at 6.21 Å", "energy_meV_per_magnetic_atom": 68}]}, "structure": {"cell": {"a": 6.215, "b": 6.68, "c": 8.033, "alpha": 72.15, "beta": 89.07, "gamma": 72.85}, "sites": [["Ag", "1a", 0, 0, 0], ["Cu", "2i", 0.4274, 0.3738, 0.1645], ["Th", "1b", 0, 0, 0.5], ["Cl", "2i", 0.089, 0.2335, 0.6907], ["Cl", "2i", 0.094, 0.2692, 0.1926], ["Cl", "2i", 0.4333, 0.7416, 0.5497], ["Cl", "2i", 0.43, 0.7295, 0.0653]], "relaxed_in": "r²SCAN+rVV10", "starting_structure": "a calculated one from the Alexandria database"}, "ground_state": {"method": "r²SCAN+rVV10", "program": "dft", "energy_above_hull_meV_per_atom": 64}, "notes_on_the_results": {"notes": ["By their coarse meshes of k-points, the list's energies can be several meV off.", "The crystal's relaxation moved far from the starting structure.", "Spins are parallel out to 2.95 Å, and opposed in all of the Cu–Cu pairs at 5.52 Å and in all at 5.98 Å. The spins form (1 0 −1) layers 2.3 to 2.6 Å apart, two up and two down.", "This is the lowest state found from 23 collinear starts. The list's distances and energies, per Cu, are from rougher runs with fewer k-points, on the structure relaxed from parallel spins. With the full k-points, and relaxed only where that promised a gain, this state lies 1.1 meV per Cu below parallel spins. Relaxing this order promised next to no gain, so its structure is the one to which the parallel start relaxed. The list leaves out further states, from 0.0 up. In the list, the state at +68 is a metal."]}}